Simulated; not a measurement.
{"formula": "Cu2Au8Zn3", "space_group": "Cmmm", "property": "Mössbauer parameters", "of": {"nucleus": "197Au"}, "method": {"name": "r²SCAN", "program": "dft", "known_error": "Those of linear gold(I) were 11 to 38% too small, and those of square-planar gold(III) up to 1.9 mm/s off, most of all where the measured one is near zero."}, "notes": ["Spin–orbit coupling is left out, which can move the gradients at and beside Au. In our tests it moved some heavy elements' by next to nothing, and Bi's in Bi₂Se₃ by over half.", "The line was fitted to shifts from −1.47 to +2.45 mm/s, so one outside that range may be further off."], "values": {"sites": {"Au1": {"isomer_shift_mm_per_s": null, "quadrupole_splitting_mm_per_s": 1.98, "Vzz_1e21_V_per_m2": 17.6, "asymmetry": 0.59, "Vzz_axis": "along a"}, "Au2": {"isomer_shift_mm_per_s": null, "quadrupole_splitting_mm_per_s": -1.46, "Vzz_1e21_V_per_m2": -13.3, "asymmetry": 0.46, "Vzz_axis": "along b (towards a neighbouring Au)"}, "Au3": {"isomer_shift_mm_per_s": null, "quadrupole_splitting_mm_per_s": -1.6, "Vzz_1e21_V_per_m2": -13.7, "asymmetry": 0.8, "Vzz_axis": "towards a neighbouring Au"}}}, "structure": {"cell": {"a": 8.977, "b": 11.102, "c": 4.514}, "sites": [["Cu", "4i", 0, 0.247, 0], ["Au", "4j", 0, 0.1281, 0.5], ["Au", "4j", 0, 0.3738, 0.5], ["Au", "8p", 0.2415, 0.3737, 0], ["Zn", "2a", 0, 0, 0], ["Zn", "4h", 0.2547, 0, 0.5]], "relaxed_in": "r²SCAN", "starting_structure": "a calculated one from the Alexandria database"}, "ground_state": {"method": "r²SCAN", "program": "dft", "energy_above_hull_meV_per_atom": 81, "magnetic_order": "none"}, "notes_on_the_results": {"notes": ["The parameters are for atoms at rest. Velocities are for the γ ray of 77.3 keV. The splitting has the sign of eQVzz, for the ground level's tabulated quadrupole moment Q of +547 mb (Stone, IAEA, INDC(NDS)-0833, 2021). A site's number counts its element's sites in the structure's order.", "At Au1 the isomer shift comes out as +2.53 mm/s.", "At Au2 the isomer shift comes out as +2.01 mm/s.", "At Au3 the isomer shift comes out as +2.18 mm/s.", "By Löwdin's projections in the DFT code, Au1's d orbitals hold 9.77 electrons, and dxy + dx²−y² − (dxz + dyz)/2 − dz² is −0.04, with z along the axis of Vzz; Au2's d orbitals hold 9.77 electrons, and dxy + dx²−y² − (dxz + dyz)/2 − dz² is +0.05, with z along the axis of Vzz; Au3's d orbitals hold 9.77 electrons, and dxy + dx²−y² − (dxz + dyz)/2 − dz² is +0.04, with z along the axis of Vzz. These counts move charge from anions to cations, so they compare only between sites with like neighbours, and to about 0.03 electron. A positive imbalance makes Vzz more positive, but uneven p orbitals, which aren't counted, often outweigh it.", "The isomer shift is against a source in Pt, from the density at the nucleus by a straight line that is fitted to the measured shifts of 12 sites. It misses those by nearly a fifth of their range, so the shift isn't given as a value."]}, "run_times": {"this_property": ["r²SCAN single point with electric field gradients (13 atoms, 864 k-points): 2.1 min on 4 vCPUs (Intel Xeon).", "r²SCAN single point with electric field gradients on a coarser k-mesh as a check (13 atoms, 384 k-points): 68 s on 4 vCPUs (Intel Xeon).", "r²SCAN single point (13 atoms, 384 k-points): 32 s on 16 vCPUs (Intel Xeon).", "Together these used 22 vCPU-minutes."]}}